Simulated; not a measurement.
{"formula": "CuC2O2N2H10Cl2", "space_group": "P-1", "property": "Raman spectrum", "method": {"name": "harmonic modes at Γ, from force constants by displacements in r²SCAN+rVV10, and Raman tensors by perturbation theory in PBEsol, with Placzek's formula for a powder's areas at 532 nm and 300 K, off resonance", "program": "The DFT code, with our own scripts for the modes, their symmetries and their areas", "known_error": "In our tests on 11 magnets with a gap, ten of them with a U, half of 62 measured Raman lines were met within 1.2%, and nine in ten within 3.8%."}, "notes": ["Strongest means of largest area. Widths aren't calculated, and a narrow line may stand taller.", "At third order the DFT code takes a magnet only in a GGA without a U, whose gap is usually far too narrow, and the response may then be several times too large. So the lines' areas, the permittivity and any longitudinal frequency are unsettled, and nothing that rests on them counts as a value.", "Only a few kinds of bond are examined in naming a mode's motion, so it may also stretch others.", "Scattering by magnons is left out.", "The remaining notes are on the crystal's structure and ground state.", "Without a U, the gap in r²SCAN+rVV10 of a compound with moments on an open d shell can be several times too narrow.", "r²SCAN+rVV10 can choose the wrong magnetic order, or give one to a crystal that really has none."], "caution": "Some of these results are doubtful; see the notes after them.", "structure": {"cell": {"a": 3.737, "b": 5.561, "c": 8.627, "alpha": 99.93, "beta": 98.71, "gamma": 90.98}, "sites": [["N", "2i", 0.0082, 0.1938, 0.8265], ["H", "2i", 0.0156, 0.6238, 0.1314], ["H", "2i", 0.1035, 0.2311, 0.5422], ["H", "2i", 0.1828, 0.5333, 0.3853], ["H", "2i", 0.2594, 0.1741, 0.7922], ["H", "2i", 0.3655, 0.7871, 0.537], ["Cu", "1a", 0, 0, 0], ["C", "2i", 0.1669, 0.7284, 0.4301], ["O", "2i", 0.2524, 0.8676, 0.3142], ["Cl", "2i", 0.4593, 0.2768, 0.1359]], "relaxed_in": "r²SCAN+rVV10", "starting_structure": "a measured one from the Crystallography Open Database"}, "values": {"lines_allowed_by_symmetry": 27, "strongest_line_cm-1": null, "strongest_line_percent_of_area": null, "strongest_line_efficiency_1e-9_per_cm_per_sr": null, "total_efficiency_1e-9_per_cm_per_sr": null, "lines": [{"frequency_cm-1": 88, "symmetry": "Ag", "area_percent_of_strongest": null, "kinetic_energy_and_motion": "Cl 34%, O 26%, C 20%; shifts CH₅ON groups"}, {"frequency_cm-1": 104, "symmetry": "Ag", "area_percent_of_strongest": null, "kinetic_energy_and_motion": "Cl 59%"}, {"frequency_cm-1": 114, "symmetry": "Ag", "area_percent_of_strongest": null, "kinetic_energy_and_motion": "Cl 55%, O 31%"}, {"frequency_cm-1": 152, "symmetry": "Ag", "area_percent_of_strongest": null, "kinetic_energy_and_motion": "H 42%, N 30%; turns CH₅ON groups"}, {"frequency_cm-1": 163, "symmetry": "Ag", "area_percent_of_strongest": null, "kinetic_energy_and_motion": "Cl 29%, C 26%, H 17%"}, {"frequency_cm-1": 186, "symmetry": "Ag", "area_percent_of_strongest": null, "kinetic_energy_and_motion": "Cl 50%, O 20%"}, {"frequency_cm-1": 218, "symmetry": "Ag", "area_percent_of_strongest": null, "kinetic_energy_and_motion": "C 44%, H 37%; turns CH₅ON groups"}, {"frequency_cm-1": 242, "symmetry": "Ag", "area_percent_of_strongest": null, "kinetic_energy_and_motion": "Cl 50%, O 17%"}, {"frequency_cm-1": 274, "symmetry": "Ag", "area_percent_of_strongest": null, "kinetic_energy_and_motion": "H 31%, N 21%, O 20%"}, {"frequency_cm-1": 303, "symmetry": "Ag", "area_percent_of_strongest": null, "kinetic_energy_and_motion": "H 60%, O 17%, N 16%; bends CH₅ON groups"}, {"frequency_cm-1": 577, "symmetry": "Ag", "area_percent_of_strongest": null, "kinetic_energy_and_motion": "N 49%, H 28%; bends CH₅ON groups"}, {"frequency_cm-1": 649, "symmetry": "Ag", "area_percent_of_strongest": null, "kinetic_energy_and_motion": "H 77%, N 21%; bends CH₅ON groups"}, {"frequency_cm-1": 898, "symmetry": "Ag", "area_percent_of_strongest": null, "kinetic_energy_and_motion": "N 44%, O 29%, C 17%; stretches N–O"}, {"frequency_cm-1": 1015, "symmetry": "Ag", "area_percent_of_strongest": null, "kinetic_energy_and_motion": "O 52%, C 29%"}, {"frequency_cm-1": 1177, "symmetry": "Ag", "area_percent_of_strongest": null, "kinetic_energy_and_motion": "H 80%, C 16%; bends CH₅ON groups"}, {"frequency_cm-1": 1197, "symmetry": "Ag", "area_percent_of_strongest": null, "kinetic_energy_and_motion": "H 71%, C 21%; bends CH₅ON groups"}, {"frequency_cm-1": 1339, "symmetry": "Ag", "area_percent_of_strongest": null, "kinetic_energy_and_motion": "H 77%; bends CH₅ON groups"}, {"frequency_cm-1": 1356, "symmetry": "Ag", "area_percent_of_strongest": null, "kinetic_energy_and_motion": "H 91%; bends CH₅ON groups"}, {"frequency_cm-1": 1452, "symmetry": "Ag", "area_percent_of_strongest": null, "kinetic_energy_and_motion": "H 90%; bends CH₅ON groups"}, {"frequency_cm-1": 1482, "symmetry": "Ag", "area_percent_of_strongest": null, "kinetic_energy_and_motion": "H 96%; bends CH₅ON groups"}, {"frequency_cm-1": 1486, "symmetry": "Ag", "area_percent_of_strongest": null, "kinetic_energy_and_motion": "H 96%; bends CH₅ON groups"}, {"frequency_cm-1": 1580, "symmetry": "Ag", "area_percent_of_strongest": null, "kinetic_energy_and_motion": "H 94%; bends CH₅ON groups"}, {"frequency_cm-1": 3020, "symmetry": "Ag", "area_percent_of_strongest": null, "kinetic_energy_and_motion": "H 98%; stretches C–H symmetrically"}, {"frequency_cm-1": 3106, "symmetry": "Ag", "area_percent_of_strongest": null, "kinetic_energy_and_motion": "H 90%; stretches C–H antisymmetrically"}, {"frequency_cm-1": 3128, "symmetry": "Ag", "area_percent_of_strongest": null, "kinetic_energy_and_motion": "H 90%; stretches C–H antisymmetrically"}, {"frequency_cm-1": 3301, "symmetry": "Ag", "area_percent_of_strongest": null, "kinetic_energy_and_motion": "H 96%; stretches N–H symmetrically"}, {"frequency_cm-1": 3382, "symmetry": "Ag", "area_percent_of_strongest": null, "kinetic_energy_and_motion": "H 91%; stretches N–H antisymmetrically"}], "optical_modes_by_where_symmetry_allows_them": {"Raman": "27Ag", "infrared": "27Au"}, "mean_electronic_permittivity_in_PBEsol": null}, "ground_state": {"method": "r²SCAN+rVV10", "program": "dft", "energy_above_hull_meV_per_atom": 370, "magnetic_order": "antiferromagnetic"}, "notes_on_the_results": {"notes": ["By the unsettled areas, the line of largest area, at 274 cm⁻¹ and of symmetry Ag, has an efficiency of 3796 × 10⁻⁹ per cm and steradian, and 28% of the area of all the lines. Together, they have 13354 × 10⁻⁹ per cm and steradian.", "The line at 186 cm⁻¹ is 83% as strong as the strongest, so a small error could make them change places.", "In the vibration at 274 cm⁻¹, with the largest move of an atom taken as 0.1 Å, the first-order changes of length include +0.02 Å for Cu–N (1.99 Å long).", "For the three strongest lines by the unsettled areas, the sites with at least 15% of the kinetic energy are: N (21%), O (20%), C (18%) and H3 (16%) in the Ag line at 274 cm⁻¹; Cl (50%) and O (20%) in the Ag line at 186 cm⁻¹; Cl (55%) and O (31%) in the Ag line at 114 cm⁻¹. An element's sites are numbered in the structure's order.", "With a least direct gap of only 0.83 eV in PBEsol, the Raman strengths are rough, and in our test a gap of 1.2 eV gave ZnO the wrong strongest line. They grow fast as a gap narrows, so any error in the gap shows in them, and a laser of 2.33 eV that is near the real gap, or above it, gives other strengths, by resonance.", "A separate calculation of its harmonic spectrum, by frozen waves, found no imaginary mode at its own wavevectors."]}, "run_times": {"this_property": ["r²SCAN+rVV10 finite-difference Γ-point phonons with their ground state (38 atoms, 48 k-points, spin-polarised): 22 min on 16 vCPUs (Intel Xeon).", "PBEsol single point, 2 runs (38 atoms, spin-polarised): 7 s (36 k-points) and 16 s (120 k-points) on 16 vCPUs (Intel Xeon).", "PBEsol DFPT Raman tensors and χ⁽²⁾ with their ground state (38 atoms, 36 k-points, 240-point k-mesh for the field's response in a reduced basis, spin-polarised): 57 min on 32 vCPUs (Intel Xeon).", "PBEsol single point with band energies, 2 runs (38 atoms, 120 k-points, spin-polarised): 23 s (bands at 38 k-points) and 33 s (bands at 197 k-points) on 16 vCPUs (Intel Xeon).", "Together these used 37 vCPU-hours."]}}